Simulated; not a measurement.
{"formula": "LaCo2Zn", "space_group": "R3m", "property": "electric field gradients and quadrupole couplings", "method": {"name": "r²SCAN", "program": "dft", "known_error": "In our tests on 74 crystals, none a known magnet or with a U, 83 quadrupole couplings lay typically 10% from the measured ones, but small ones can be far off, and in four salts with nearly degenerate d orbitals Fe's Mössbauer splittings were mostly 1.6 to 3 times too large."}, "notes": ["The gradients are for atoms at rest. Vzz is the tensor's principal value of largest size. A coupling is the size of eQVzz/h, for the isotope's tabulated quadrupole moment Q (Stone, IAEA, INDC(NDS)-0833, 2021). A site's number counts its element's sites in the structure's order.", "The gradients are those of the magnetic state, whose order, uneven filling of the orbitals or slight distortion can give a site a gradient or an asymmetry that the structure's symmetry forbids. Where it makes a site's atoms differ, the largest is given. An NQR line leaves out the hyperfine field of that order, which would split it.", "The remaining notes are on the crystal's structure and ground state.", "r²SCAN puts the magnetic metals Cr, Fe and Co too low in energy beside many of their compounds, so one that has been made can seem unstable, most of all where that element is among its competing phases.", "r²SCAN can give a metal moments that are too large, or that the real one lacks, and can choose the wrong order."], "caution": "Some of these results are doubtful; see the notes after them.", "structure": {"cell": {"a": 4.078, "c": 15.748}, "sites": [["La", "3a", 0, 0, 0], ["Co", "3a", 0, 0, 0.1973], ["Co", "3a", 0, 0, 0.5221], ["Zn", "3a", 0, 0, 0.8064]], "relaxed_in": "r²SCAN", "starting_structure": "a calculated one from the Alexandria database"}, "values": {"sites": {"La": {"Vzz_1e21_V_per_m2": -14.0, "asymmetry": 0.0, "isotope": "139La", "quadrupole_coupling_size_MHz": 69.9, "highest_NQR_line_MHz": 15.0}, "Co1": {"Vzz_1e21_V_per_m2": 4.53, "asymmetry": 0.0, "Vzz_axis": "along c", "isotope": "59Co", "quadrupole_coupling_size_MHz": 46.0, "highest_NQR_line_MHz": 9.87}, "Co2": {"Vzz_1e21_V_per_m2": 3.42, "asymmetry": 0.0, "Vzz_axis": "along c", "isotope": "59Co", "quadrupole_coupling_size_MHz": 34.8, "highest_NQR_line_MHz": 7.45}, "Zn": {"Vzz_1e21_V_per_m2": 5.77, "asymmetry": 0.0, "isotope": "67Zn", "quadrupole_coupling_size_MHz": 17.0, "highest_NQR_line_MHz": 5.1}}}, "ground_state": {"method": "r²SCAN", "program": "dft", "energy_above_hull_meV_per_atom": 62, "magnetic_order": "ferromagnetic", "kind_of_order_is_decided_in_this_method": false}, "notes_on_the_results": {"notes": ["By Löwdin's projections, Co1's d orbitals hold 7.83 electrons, and dxy + dx²−y² − (dxz + dyz)/2 − dz² is −0.04, with z along the axis of Vzz; Co2's d orbitals hold 7.83 electrons, and dxy + dx²−y² − (dxz + dyz)/2 − dz² is −0.05, with z along the axis of Vzz. These counts move charge from anions to cations, so they compare only between sites with like neighbours, and to about 0.03 electron. A positive imbalance makes Vzz more positive, but uneven p orbitals, which aren't counted, often outweigh it.", "At La and Zn, a coarser mesh of k-points may change the gradient by up to a quarter, or by 0.04 × 10²¹ V/m² where it is small.", "The remaining notes are on the crystal's structure and ground state.", "The crystal lies 62 meV per atom above another structure of this formula, one from Alexandria in space group Pmma.", "The magnetic order is undecided, since the lowest states are too close to rank with confidence."]}, "run_times": {"this_property": ["r²SCAN single point with electric field gradients, 2 runs (4 atoms, spin-polarised): 66 s (5,292 k-points) and 2.4 min (15,680 k-points) on 16 vCPUs (Intel Xeon).", "r²SCAN single point (4 atoms, 4,000 k-points, spin-polarised): 46 s on 16 vCPUs (Intel Xeon).", "Together these used 68 vCPU-minutes."]}}